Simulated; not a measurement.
{"formula": "La3Ag2Sn", "space_group": "Cmmm", "property": "Bader charges", "method": {"name": "r²SCAN, with Bader's analysis of the density", "program": "our DFT code", "known_error": "In our tests on over 100 crystals, our DFT code's and VASP's mean charges of an element differed by 0.01 e in the median, and by about 0.3 e at most, in perchlorates, where our DFT code's match a calculation with all the electrons."}, "notes": ["A Bader charge is not an oxidation state: in a salt it's usually smaller, and in an alloy it also counts how the atoms share the space.", "Our own script averages the atoms' charges, and gives any maximum of the density on a bond between two like atoms of a non-metal or metalloid to those atoms.", "Electrons between the atoms, as in an electride, count as an atom's unless the density has a maximum there.", "The values leave out spin–orbit coupling."], "caution": "The crystal's structure or ground state is in some doubt; see the notes after the results.", "values": {"mean_charges_e": {"La": 1.27, "Ag": -1.15, "Sn": -1.52}, "mean_basin_volumes_Å3": {"La": 25.4, "Ag": 30.5, "Sn": 36.7}}, "structure": {"cell": {"a": 5.294, "b": 15.944, "c": 4.119}, "sites": [["La", "2a", 0, 0, 0], ["La", "4i", 0, 0.333, 0], ["Ag", "4j", 0, 0.1713, 0.5], ["Sn", "2c", 0.5, 0, 0.5]], "relaxed_in": "r²SCAN", "starting_structure": "a calculated one from the Alexandria database"}, "ground_state": {"method": "r²SCAN", "program": "our DFT code", "energy_above_hull_meV_per_atom": 72, "magnetic_order": "ferromagnetic", "kind_of_order_is_decided_in_this_method": false}, "notes_on_the_results": {"notes": ["The remaining notes are on the crystal's structure and ground state.", "The magnetic order is undecided, since the lowest states are too close to rank with confidence. DFT often gives a metal weak moments that the real one lacks, so this one's may not be real."]}, "run_times": {"this_property": ["Our DFT code, r²SCAN single point with Bader charges (6 atoms, 480 k-points, spin-polarised): 59 s on 4 vCPUs (AMD EPYC)."]}}